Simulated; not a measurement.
{"formula": "CsCa(CO3)F", "space_group": "P-62m", "property": "elastic stiffness", "method": {"name": "r²SCAN, from the stresses under strains of about 1% with the atoms relaxed, at 0 K", "program": "dft", "known_error": "In our tests of r²SCAN on semiconductors and insulators without moments, the bulk modulus was typically 6% from the measured one (167 crystals), and the shear modulus 4%, mostly too high (57)."}, "notes": ["The constants are the independent ones, in Voigt's notation, with x along a and y in the plane of a and b.", "The first three moduli are a polycrystal's, as Hill's means of Reuss's and Voigt's bounds, and they give the sound speeds and the Debye temperature. The hydrostatic bulk modulus is a single crystal's, in the limit of zero pressure. The minimum conductivity is Cahill's estimate of what vibrations alone would carry in the same solid fully disordered, at high temperature, and isn't the crystal's.", "An elastically stable crystal can still have unstable vibrations.", "The remaining notes are on the crystal's structure and ground state.", "The gap in r²SCAN is typically 20 to 30% too narrow, by our tests."], "structure": {"cell": {"a": 9.282, "c": 4.549}, "sites": [["Cs", "3f", 0.279, 0, 0], ["Ca", "3g", 0.6135, 0, 0.5], ["C", "1b", 0, 0, 0.5], ["C", "2d", "1/3", "2/3", 0.5], ["O", "3g", 0.8614, 0, 0.5], ["O", "6k", 0.2068, 0.5183, 0.5], ["F", "3f", 0.6158, 0, 0]], "relaxed_in": "r²SCAN", "starting_structure": "a measured one from the Crystallography Open Database"}, "values": {"bulk_modulus_GPa": 54.4, "shear_modulus_GPa": 28.0, "young_modulus_GPa": 71.6, "poisson_ratio": 0.28, "elastically_stable": true, "elastic_constants_GPa": {"C11": 99.9, "C12": 38.1, "C13": 29.9, "C33": 94.9, "C44": 22.7}, "density_g_per_cm3": 3.7, "hydrostatic_bulk_modulus_GPa": 54.3, "bulk_modulus_bounds_GPa": [54.3, 54.5], "shear_modulus_bounds_GPa": [27.6, 28.4], "universal_anisotropy_index": 0.15, "bulk_over_shear_modulus": 1.94, "young_moduli_along_x_y_z_GPa": [81.4, 81.4, 81.9], "linear_compressibilities_along_x_y_z_per_TPa": [5.75, 5.75, 6.92], "longitudinal_sound_speed_km_per_s": 4.98, "transverse_sound_speed_km_per_s": 2.75, "mean_sound_speed_km_per_s": 3.06, "debye_temperature_K": 361, "minimum_lattice_thermal_conductivity_W_per_m_K": 0.91}, "ground_state": {"method": "r²SCAN", "program": "dft", "energy_above_hull_meV_per_atom": 0, "magnetic_order": "none"}, "run_times": {"this_property": ["r²SCAN relaxation in a fixed cell for the elastic constants, 4 runs (21 atoms, 112 k-points): from 16 s (3 steps) to 39 s (5 steps) on 16 vCPUs (AMD EPYC), summing to 1.8 min."]}}